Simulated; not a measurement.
{"formula": "RbU3O9", "space_group": "Cmmm", "property": "orbital make-up of the electronic states", "method": {"name": "r²SCAN+U (U = 1 eV on uranium), with Löwdin's projections of the states", "program": "dft", "known_error": "We haven't tested it with a U on an f shell, and without a U another choice of orbitals often changes a share by 10 to 60% of itself, and typically moves a centre by 0.1 eV, or by 0.3 for an early metal's d and 0.7 for a metal's p."}, "notes": ["The DFT code projects the states on free atoms' orbitals, made orthogonal by Löwdin's method, and our own script averages over energy, so counts and shares are approximate.", "A shell's centre is the mean energy of the middle 80% of its filled states, over all its element's atoms, and its marks are the means around their 10% and 90% points. Its count includes its share of the bonds, so a formally empty shell has one too.", "What a shell has below the lowest energy that is counted, as in the 2s bands of N, O and F, is left out, so its count can be short.", "Energies are from the valence-band top, and states are counted down to −12 eV, or −17 for Rb 4p. A shell may have gaps between its marks, so its centre is a mean and needn't be a level. Weight in a distant band can pull a mark far out, and the centre too.", "The U lowers the filled states of the shell that it acts on and raises the empty ones, so these figures depend on its size.", "In reality the 5f states of U are much changed by spin–orbit coupling and by correlation, which are left out, so their figures are only a rough guide.", "The shares of the highest filled and the lowest empty state are means over any states that are degenerate with them. Those within 0.3 eV can differ, since a flatter band nearby can outweigh that state.", "The rest of the states lies in shells that aren't named, such as most elements' outer s, or in no orbital, as between the atoms. Most metals' empty p shells aren't projected on, so their neighbours' counts and shares take in part of that weight.", "The d shell of U is wide enough to take in part of the neighbours' states, so its weight in the filled states can be too high.", "These states are calculated without spin–orbit coupling, which would split Rb 4p.", "The remaining notes are on the crystal's structure and ground state.", "The ground state's moments on uranium are the spins alone, without the orbital moments that spin–orbit coupling brings. The real moments on uranium, and their order, may be quite different, or they may vanish.", "In our tests on UO₂, CeO₂ and CeF₃, the gap in r²SCAN+U was about 1 to 3 eV too narrow (against the measured gaps in Chen and Kaltsoyannis, J. Phys. Chem. C 126, 11426, 2022; Lukens et al., Chemical Science, 2023; and Itoh et al., Journal of Luminescence, 2009).", "With spin–orbit coupling a gap in r²SCAN+U is usually too narrow, so it needn't be nearer the real one than the gap without.", "r²SCAN+U can choose the wrong magnetic order, or give one to a crystal that really has none.", "With a U, an order of the f orbitals can distort a crystal far more than it really does."], "caution": "The crystal's structure or ground state is in some doubt; see the notes after the results.", "values": {"filled_shells": {"Rb 4p": {"electrons_per_atom": 6.0, "centre_eV": -10.61, "lower_mark_eV": -10.8, "upper_mark_eV": -10.6}, "U 6d": {"electrons_per_atom": 1.6, "centre_eV": -3.99, "lower_mark_eV": -5.0, "upper_mark_eV": -2.6}, "U 5f": {"electrons_per_atom": 2.4, "centre_eV": -2.47, "lower_mark_eV": -3.8, "upper_mark_eV": -0.3}, "O 2p": {"electrons_per_atom": 4.5, "centre_eV": -2.93, "lower_mark_eV": -4.6, "upper_mark_eV": -1.5}}, "shares_within_0.3_eV_of_the_valence_band_top_percent": {"U 5f": 99}, "shares_within_0.3_eV_of_the_conduction_band_bottom_percent": {"U 5f": 98, "O 2p": 1, "the rest": 1}, "shares_of_the_highest_filled_state_percent": {"U 5f": 99}, "shares_of_the_lowest_empty_state_percent": {"U 5f": 100}}, "structure": {"cell": {"a": 8.109, "b": 13.84, "c": 4.172}, "sites": [["Rb", "2a", 0, 0, 0], ["U", "2c", 0.5, 0, 0.5], ["U", "4f", 0.25, 0.25, 0.5], ["O", "2b", 0.5, 0, 0], ["O", "4e", 0.25, 0.25, 0], ["O", "4j", 0, 0.21, 0.5], ["O", "8q", 0.1978, 0.3936, 0.5]], "relaxed_in": "r²SCAN+U (U = 1 eV on uranium)", "starting_structure": "a calculated one from the Alexandria database"}, "ground_state": {"method": "r²SCAN+U", "program": "dft", "energy_above_hull_meV_per_atom": 20, "magnetic_order": "antiferromagnetic"}, "notes_on_the_results": {"notes": ["The highest energy at which Rb 4p holds most of the states is −10.54 eV, and the next band begins 4.85 eV above that.", "The remaining notes are on the crystal's structure and ground state.", "The crystal's relaxation began in space group P6/mmm with 13 atoms in the primitive cell, and didn't keep that symmetry.", "The electrons with a U may settle in several states, and this is the lowest that a search found in this cell."]}, "run_times": {"this_property": ["r²SCAN+U single point with density of states (26 atoms, 48 k-points, 448-point k-mesh for the density of states, spin-polarised): 94 s on 16 vCPUs (AMD EPYC)."]}}